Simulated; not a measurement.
{"formula": "Sc4Mg3Ni", "space_group": "P4/mmm", "property": "optical response and colour of a metal", "method": {"name": "r²SCAN", "program": "dft", "known_error": "In our tests on 21 metals, its reflectance near 633 nm missed the measured one by 4 percentage points in the median, but by 19 to 28 in copper, TiN and AuAl₂, and in an earlier test by 38 in VN."}, "notes": ["The spectrum is that of independent particles, without local fields or spin–orbit coupling. The free electrons' damping isn't calculated, but taken as 0.1 eV. The transitions between bands are smeared by 0.1 eV, and their lifetimes, which would smooth peaks and dips, are left out.", "A reflectance is a flat surface's at normal incidence, and the colour is that of its mirror reflection in daylight. They and ε are means over polarisations. The film is free-standing and has that mean ε, and the sunlight is AM1.5G. The sphere is far smaller than the wavelength, and a value for a range is a mean over photon energy.", "The lowest plasmon is taken as the first energy at which ε₁ rises through zero with an ε₂ under 2, or under 5 if that zero is sharp. The strongest peak of energy loss can lie far higher. Over 8 eV ε₁ often grazes zero, so the plasmon can be many eV wide, and another zero could have counted. Its energy hasn't been tested against measurement."], "values": {"unscreened_plasma_energy_of_free_electrons_eV": 3.87, "least_unscreened_plasma_energy_over_polarisations_eV": 2.58, "polarisation_of_plasmon_and_onset": "across c", "lowest_plasmon_eV": 12.32, "interband_onset_eV": null, "reflectance_percent": {"450 nm": 49, "550 nm": 51, "633 nm": 55, "650 nm": 56}, "permittivity_at_633_nm": {"ε1": -4.8, "ε2": 12}, "interband_ε2": {"0.5 eV": 53, "0.75 eV": 40, "1 eV": 31, "1.25 eV": 24, "1.5 eV": 17, "2 eV": 12, "3 eV": 9.3, "5 eV": 7.3}, "plasmonic_quality_−ε1/ε2_at_633_nm": 0.39, "colour_CIELAB": {"L*": 77, "a*": 1, "b*": 3, "C*": 4}, "sunlight_absorbed_by_an_opaque_piece_percent": 40, "daylight_through_a_10_nm_film_percent": 36, "width_of_hyperbolic_range_eV": 0.0, "absorption_of_a_small_sphere_in_water_um2_per_um3": {"400 to 700 nm": 24, "700 to 1350 nm": 6.7}, "mean_interband_ε2_from_800_to_2500_nm": 32}, "structure": {"cell": {"a": 3.221, "c": 16.542}, "sites": [["Sc", "2g", 0, 0, 0.1359], ["Sc", "2g", 0, 0, 0.4095], ["Mg", "1c", 0.5, 0.5, 0], ["Mg", "2h", 0.5, 0.5, 0.2698], ["Ni", "1d", 0.5, 0.5, 0.5]], "relaxed_in": "r²SCAN", "starting_structure": "a calculated one from the Alexandria database"}, "ground_state": {"method": "r²SCAN", "program": "dft", "energy_above_hull_meV_per_atom": 23, "magnetic_order": "none"}, "notes_on_the_results": {"notes": ["The free electrons' plasma energy is 3.87 eV (4.4 across c and 2.6 along c). The plasmon is given for light polarised across c, where the crystal conducts best. That polarisation's ε₁ first rises through zero at 4.27 eV, but with an ε₂ of 6.0 that is too damped to count as a plasmon. The lowest zero that is sharp, or has little loss, is the plasmon at 12.32 eV.", "Up to 8 eV, the mean ε₂ of the transitions between bands has a local peak of 8.2 at 4.8 eV. For light polarised across c, the ε₂ of the transitions between bands is already over 1 at 0.3 eV, the lowest energy that is looked at, so no onset is given. A clear window, in which it stays under 1 just above the plasmon, is looked for only where the plasmon lies under 5 eV.", "At 633 nm, by axis, ε is −2.7 + 11i across c and −9.0 + 14i along c. Depending on the polarisation, it reflects 50% across c and 64% along c, a contrast of 14 points.", "Between 0.5 and 5 eV, a small sphere of it in water absorbs with its most prominent peak at 4.16 eV, where its cross-section for each volume is 63 μm² per μm³ and ε is −1.1 + 6.0i. The sphere's plasmon needs ε₁ near −3.5 and a small ε₂.", "From 4.28 eV to 4.67 eV, ε₁ is negative for one polarisation and positive for another, and that is the widest of several such stretches. But to count as hyperbolic it has to be larger in size than ε₂ in both, and no such range is 0.05 eV wide. Within that stretch it comes nearest at 4.47 eV, where ε is 0.55 + 6.8i across c and −0.47 + 6.0i along c."]}, "run_times": {"this_property": ["r²SCAN single point with independent-particle optics (8 atoms, 392 k-points, 124 bands, k·p interpolation between the k-points): 55 s on 4 vCPUs (AMD EPYC)."]}}